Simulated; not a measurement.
{"formula": "KTlGeSe3", "space_group": "C2/m", "property": "relaxed structure and formation energy", "method": {"name": "r²SCAN+rVV10", "program": "our DFT code"}, "notes": ["A learned potential took the relaxation's first steps, and DFT finished it. No distortion of lower symmetry was looked for, except any that an order of spins or orbitals brings, so the crystal may be unstable against one.", "The values with spin–orbit coupling rest on a further run, with no atom moved. All the others leave it out. In our tests on six compounds, our DFT code and VASP differed by 0.01 eV per atom on average in the coupling's effect on the formation energy.", "The hull is built from a list of measured and predicted phases of these elements, in the same method. Most of those were relaxed by a learned potential and then loosely by DFT, which in a few left the potential's cell as it was.", "Without spin–orbit coupling, which lowers free atoms of Tl, Pb, Bi and Po, the cohesive energy is too high.", "A label such as Se1 counts that element's sites, in the structure's order.", "The formation energy is relative to bcc K, hcp Tl, diamond Ge and trigonal Se.", "The gap in r²SCAN+rVV10 is typically 20 to 30% too narrow, by our tests."], "structure": {"cell": {"a": 13.026, "b": 6.879, "c": 9.57, "beta": 122.76}, "sites": [["K", "4i", 0.2008, 0, 0.8309], ["Tl", "4i", 0.3956, 0, 0.6072], ["Ge", "4i", 0.117, 0, 0.1906], ["Se", "4g", 0, 0.2596, 0], ["Se", "4i", 0.1038, 0, 0.4214], ["Se", "4i", 0.3125, 0, 0.2403]], "relaxed_in": "r²SCAN+rVV10", "before_relaxation": {"source": "a calculated one from the Open Quantum Materials Database", "space_group": "P-1", "cell": {"a": 7.022, "b": 7.496, "c": 9.035, "alpha": 72.61, "beta": 67.52, "gamma": 64.38}, "sites": [["K", "2i", 0.2046, 0.4463, 0.1752], ["Tl", "2i", 0.3869, 0.811, 0.4024], ["Ge", "2i", 0.1201, 0.9516, 0.8139], ["Se", "2i", 0.1396, 0.1977, 0.5828], ["Se", "2i", 0.2614, 0.9788, 0.0126], ["Se", "2i", 0.2872, 0.6183, 0.7662]]}}, "values": {"formation_energy_eV_per_atom": -0.723, "energy_above_hull_meV_per_atom": 0, "cohesive_energy_eV_per_atom": 3.3, "band_gap_eV": 1.47, "gap_is_direct": false, "least_direct_gap_eV": 1.74, "density_g_per_cm3": 5.09, "volume_Å3_per_atom": 30.05, "magnetic_order": "none", "formation_energy_with_spin_orbit_eV_per_atom": -0.7, "band_gap_with_spin_orbit_eV": 1.44, "least_direct_gap_with_spin_orbit_eV": 1.71, "dimensions_of_bonding": 3, "is_polar": false, "nearest_neighbours_Å": {"Ge–Se": 2.31, "Tl–Se": 3.06, "K–Se": 3.35}, "neighbours": {"K": "7 Se at 3.35 to 3.70 Å [2 more Se at 4.15 Å]", "Tl": "7 Se at 3.06 to 3.63 Å [distorted TlSe₇ pentagonal bipyramid]", "Ge": "4 Se (1 at 2.31, 1 at 2.32 and 2 at 2.41 Å) [GeSe₄ tetrahedron, angles 95 to 116°]", "Se1": "2 Ge at 2.41 Å (85° apart), 2 Tl at 3.63 Å and 2 K at 3.70 Å", "Se2": "1 Ge at 2.31 Å, 3 Tl (1 at 3.21 and 2 at 3.45 Å) and 2 K at 3.35 and 3.41 Å", "Se3": "1 Ge at 2.32 Å, 2 Tl at 3.06 and 3.25 Å and 3 K (1 at 3.36 and 2 at 3.49 Å)"}, "shortest_distances_of_other_pairs_Å": {"Ge–Ge": 3.25, "Tl–Ge": 3.66}, "lowest_mixture_of_other_formulas": [{"formula": "K4Ge3Se8", "space_group": "Ccce", "share_of_atoms": 0.625, "formation_energy_eV_per_atom": -0.884, "structure_is_by_analogy": true}, {"formula": "Tl4GeSe4", "space_group": "C2/c", "share_of_atoms": 0.375, "formation_energy_eV_per_atom": -0.457, "structure_is_from": "the Materials Project"}], "energy_above_that_mixture_meV_per_atom": 0}, "notes_on_the_results": {"notes": ["The crystal's relaxation began in space group P-1 with 12 atoms in the primitive cell, and ended within 0.03 Å of the higher symmetry of space group C2/m.", "Through its 7 Se, Tl shares edges with 4 Tl and 3 Ge, and corners with 2 Tl and 3 Ge. Through its 4 Se, Ge shares edges with 3 Tl and 1 Ge, and corners with 3 Tl. That count leaves out K.", "Another structure of this formula, one from OQMD in space group P-1, is level with the crystal, and has nearly the same volume.", "No moments survive from a start with parallel spins.", "The band gap is indirect, from a point near k = (0.45, 0.47, −0.16) to a point near k = (0.01, 0, −0.3). The least direct gap lies at the zone-boundary point k = (0, 0, 0.5). Here k is in the reciprocal axes of the conventional cell."], "on_the_method": {"known_error": "On compounds with a large volume per atom in our tests, it missed measured formation enthalpies by 0.06 eV per atom and volumes by 1.7% on average. Its competing phases and elements may have used any of our builds. Put on one zero, their energies agreed within 0.13 meV per atom in nine of ten, but about one magnetic run in fifty ended in another state."}}, "run_times": {"relaxation_and_ground_state": ["The learned potential PET-MAD, first guess at the structure, which DFT may not use (12 atoms): 10 s on 4 vCPUs (AMD EPYC).", "Our DFT code, r²SCAN+rVV10 single point (12 atoms, 36 k-points, spin-polarised): 6 s on 16 vCPUs (AMD EPYC).", "Our DFT code, r²SCAN+rVV10 single point (12 atoms, 18 k-points): 13 s on 4 vCPUs (AMD EPYC).", "Our DFT code, r²SCAN+rVV10 relaxation, 3 runs (12 atoms): from 10 s (120 k-points, 2 steps) to 25 s (36 k-points, 10 steps) on 16 vCPUs, summing to 54 s.", "Our DFT code, r²SCAN+rVV10 single point with band energies, 3 runs (12 atoms, 36 k-points): from 10 s (bands at 130 k-points) to 12 s (bands at 52 k-points) on 16 vCPUs, summing to 33 s.", "Our DFT code, r²SCAN+rVV10+SOC single point with band energies (12 atoms, 18 k-points, bands at 15 k-points): 12 s on 16 vCPUs (Intel Xeon).", "Together these used 30 vCPU-minutes."]}}